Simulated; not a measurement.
{"formula": "TlHg2PdBr8", "space_group": "P-1", "property": "band gap", "method": {"name": "HSE06, without phonons or spin–orbit coupling, but for the values that name the coupling", "program": "dft", "known_error": "We have no test on such magnets, and in our tests on 44 magnetic insulators of 3d metals HSE06 missed the measured gap by 0.7 eV on average."}, "notes": ["Whether the gap is direct is judged in the zone of the magnetic cell, which is twice as large as the crystal's primitive cell and folds its bands.", "That is with the moments along c, and is only an estimate, since a magnet's band edges may be other states in the two methods.", "The remaining notes are on the crystal's structure and ground state.", "r²SCAN+rVV10 can choose the wrong magnetic order, or give one to a crystal that really has none."], "values": {"band_gap_eV": 0.68, "gap_type": "indirect", "least_direct_gap_eV": 0.73, "band_gap_with_spin_orbit_eV": 0.67, "sizes_of_the_largest_moments_within_atomic_spheres_μB": {"Tl": 0.21, "Br": 0.13}}, "structure": {"cell": {"a": 6.662, "b": 7.427, "c": 8.013, "alpha": 91.15, "beta": 72.49, "gamma": 90.33}, "sites": [["Tl", "1a", 0, 0, 0], ["Hg", "2i", 0.5013, 0.4554, 0.7358], ["Pd", "1b", 0, 0, 0.5], ["Br", "2i", 0.2454, 0.8896, 0.6505], ["Br", "2i", 0.2575, 0.8879, 0.2292], ["Br", "2i", 0.2401, 0.3778, 0.4985], ["Br", "2i", 0.2352, 0.3666, 1.014]], "relaxed_in": "r²SCAN+rVV10", "starting_structure": "a calculated one from the Alexandria database"}, "ground_state": {"method": "r²SCAN+rVV10", "program": "dft", "energy_above_hull_meV_per_atom": 90, "band_gap_eV": 0.2, "band_gap_with_spin_orbit_eV": 0.19, "magnetic_order": "antiferromagnetic"}, "notes_on_the_results": {"notes": ["The gap with spin–orbit coupling is HSE06's, less the 0.01 eV that the coupling takes from the gap in r²SCAN+rVV10 on this structure.", "The coupling changes the ground state's gap by at most a third, and on average narrows its direct gaps by under a third of the least one, so the bands are taken not to be inverted by it."]}, "run_times": {"this_property": ["HSE06 single point with band energies, 2 runs (24 atoms, 12 k-points, spin-polarised): 86 s (bands at 9 k-points) and 99 s (bands at 7 k-points) on 32 vCPUs (Intel Xeon).", "PBEsol+U single point (24 atoms, 4 k-points, spin-polarised): 15 s on 4 vCPUs (Intel Xeon).", "HSE06 single point (24 atoms, 12 k-points, spin-polarised): 84 s on 32 vCPUs (Intel Xeon).", "Together these used 2.4 vCPU-hours."]}}